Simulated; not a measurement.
{"formula": "AgCuO2", "space_group": "C2/m", "property": "point defect", "of": {"defect": "S on O's site"}, "method": {"name": "r²SCAN supercell at one k-point, searched from several starting structures in PBEsol, corrected for its size, and set against HSE06's band edges", "program": "VASP 6.6.1, with our DFT code for the band edges and the permittivity, and pydefect 0.10.1 for the correction", "known_error": "This sort of defect wasn't checked systematically, but donors' levels deeper than 0.1 eV were 0.4 eV from measured ones on average, and anion vacancies' 0.6 eV; formation energies were 0.5 eV off for Schottky and Frenkel pairs, nearly all in halides, and a like calculation of neutral oxygen vacancies was 0.8 eV off; those tests had no host whose gap r²SCAN closes."}, "notes": ["Charges from +2 to −2 were calculated, in a supercell of 80 atoms whose images lie 10.2 Å apart. There, at one mean-value k-point, away from Γ, VASP relaxed 15 defect structures with PBEsol, and then, with r²SCAN, the best at each charge that the defect held. A relaxation stops, often at its first step in the second functional, once it is predicted to gain under 4 meV more in the first or 8 meV in the second, and that gain is counted. One that runs out of steps may have up to 50 meV left. The size correction (after Kumagai and Oba) uses a static permittivity of 6 to 22 by axis, from our DFT code's perturbation theory with r²SCAN. That functional gives this crystal next to no gap, so the permittivity is a rough one, from a coarse k-mesh that avoids the points of high symmetry, and with the response to a field in HSE06.", "An electron that might trap itself beside it wasn't sought. Only the nearest neighbours are listed, so longer bonds may be left out.", "The remaining notes are on the crystal's structure and ground state.", "A real form can lie above another if it is made at high pressure or temperature. DFT can also misrank two forms, as r²SCAN puts rutile above anatase, and hcp Co above bcc.", "r²SCAN binds monovalent Cu in oxides too weakly against divalent Cu and the metal, by about 0.1 eV for each Cu atom in our test against measurement. So it makes Cu₂O unstable against CuO and Cu, though the real one is stable."], "caution": "Some of these results are doubtful; see the notes after them.", "structure": {"cell": {"a": 6.18, "b": 2.781, "c": 5.909, "beta": 108.84}, "sites": [["Ag", "2a", 0, 0, 0], ["Cu", "2d", 0, 0.5, 0.5], ["O", "4i", 0.1324, 0, 0.7047]], "relaxed_in": "r²SCAN", "starting_structure": "a measured one from the Crystallography Open Database"}, "values": {"host_band_gap_eV": 0.89, "stable_charges": [0], "transition_levels": [], "formation_energy_with_fermi_level_at_valence_band_top_eV": {"0": 6.34}, "formation_energy_with_fermi_level_in_mid_gap_eV": 6.34, "growth_for_these_energies": {"chemical_potentials_from_elements_at_0_K_eV": {"S": -5.71, "O": -0.33}, "in_equilibrium_with": ["solid CuO from the Materials Project", "solid Ag₂Cu₂O₃ from the Materials Project", "solid Ag₃SO₄ from our own calculations"]}}, "ground_state": {"method": "r²SCAN", "program": "our DFT code", "energy_above_hull_meV_per_atom": 28, "magnetic_order": "none"}, "notes_on_the_results": {"notes": ["Aligned by the mean electrostatic potential, HSE06's valence-band top lies 0.77 eV below r²SCAN's, and its conduction-band bottom 0.18 eV above r²SCAN's, whose bands overlap by 0.06 eV with the supercell's settings. Since its bands meet or nearly do, r²SCAN's edges needn't be the same states as HSE06's, so whatever rests on them is rough. Unless it is said below, a deep level stays put while those edges move, so its depth changes by that edge's shift.", "The defect is neutral at every Fermi level, with no level in the gap.", "At a charge of 0, it has 2 Cu at 2.18 Å and 3 Ag at 2.34 to 2.63 Å, where O had 2 Cu at 1.85 Å and 3 Ag at 2.15 to 2.75 Å, and lies 0.3 Å off the site.", "By these energies the crystal can't form from O₂ at 1000 K and 1 bar (−1.10 eV for O), so the growth that needs the least of that gas is taken, whether or not it is the best.", "The remaining notes are on the crystal's structure and ground state.", "The crystal lies 28 meV per atom above another structure of this formula, in space group P6_3/mmc.", "The ground state's bands, in r²SCAN, touch or overlap only slightly, and that functional can close a real gap."]}, "run_times": {"this_property": ["Our DFT code, r²SCAN single point (4 atoms, 192 k-points): 5 s on 4 vCPUs (AMD EPYC).", "Our DFT code, r²SCAN single point (4 atoms, 4,608 k-points): 12 s on 16 vCPUs (AMD EPYC).", "Our DFT code, HSE06 single point with band energies (4 atoms, 300 k-points, bands at 6 k-points): 68 s on 16 vCPUs (AMD EPYC).", "Our DFT code, HSE06 single point (4 atoms, 300 k-points): 33 s on 16 vCPUs (AMD EPYC).", "Our DFT code, r²SCAN single point with band energies (4 atoms, 432 k-points, bands at 4 k-points): 7 s on 4 vCPUs (AMD EPYC).", "Our DFT code, r²SCAN DFPT permittivity and Born charges with their ground state, stopped by an error (4 atoms, 192 k-points): 45 s on 16 vCPUs (AMD EPYC).", "Our DFT code, HSE06 DFPT permittivity and Born charges with their ground state (4 atoms, 192 k-points): 8.1 min on 16 vCPUs (AMD EPYC).", "Our DFT code, r²SCAN DFPT Γ-point phonons with their ground state (4 atoms, 192 k-points): 5.2 min on 4 vCPUs (AMD EPYC).", "pydefect, finite-size charge corrections, 12 runs: 2 to 4 s each on 4 vCPUs, summing to 34 s.", "Its runs, timed or not, include those on the perfect crystal, and any on an element, but not those behind its hull of competing phases."]}}